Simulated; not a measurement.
{"formula": "BPSe4", "space_group": "P222", "property": "band gap", "method": {"name": "HSE06, without phonons or spin–orbit coupling, but for the values that name the coupling", "program": "dft", "known_error": "In our tests on 150 semiconductors to which it gave 1 to 4 eV, HSE06 missed the measured gap by 0.3 eV on average, and was up to about 1 eV too narrow in ionic ones."}, "structure": {"cell": {"a": 5.69, "b": 5.697, "c": 8.928}, "sites": [["B", "1a", 0, 0, 0], ["B", "1f", 0.5, 0, 0.5], ["P", "1b", 0.5, 0, 0], ["P", "1h", 0.5, 0.5, 0.5], ["Se", "4u", 0.2293, 0.208, 0.8786], ["Se", "4u", 0.2939, 0.2319, 0.3766]], "relaxed_in": "r²SCAN+rVV10", "starting_structure": "a calculated one from the Open Quantum Materials Database"}, "values": {"band_gap_eV": 2.16, "gap_type": "direct", "valence_top_at": "Γ", "conduction_bottom_at": "Γ", "least_direct_gap_eV": 2.16, "band_gap_with_spin_orbit_eV": 2.14}, "ground_state": {"method": "r²SCAN+rVV10", "program": "dft", "energy_above_hull_meV_per_atom": 57, "band_gap_eV": 1.57, "magnetic_order": "none"}, "notes_on_the_results": {"notes": ["The gap with spin–orbit coupling is HSE06's, less the 0.02 eV that the coupling takes from the gap in r²SCAN on this structure."]}, "run_times": {"this_property": ["HSE06 single point with band energies (12 atoms, 32 k-points, bands at 3 k-points): 29 s on 16 vCPUs (AMD EPYC).", "r²SCAN single point, 2 runs (12 atoms): 11 s (36 k-points) and 27 s (150 k-points) on 4 vCPUs (AMD EPYC).", "r²SCAN single point with band energies (12 atoms, 36 k-points, bands at 72 k-points): 12 s on 16 vCPUs (AMD EPYC).", "r²SCAN single point with band energies (12 atoms, 36 k-points, bands at 22 k-points): 16 s on 4 vCPUs (AMD EPYC).", "r²SCAN+SOC single point with band energies (12 atoms, 36 k-points, with a search for the band edges over many further k-points): 57 s on 16 vCPUs (Intel Xeon).", "Together these used 30 vCPU-minutes.", "Of these, the runs added for a study of the band edges with spin–orbit coupling (methods run: r²SCAN, r²SCAN+SOC) used 22 vCPU-minutes.", "A calculation may also rest on runs that weren't added for it."]}}